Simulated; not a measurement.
{"formula": "Bi5Ga3Cl12", "space_group": "R-3c", "property": "spin–orbit splittings at the band edges", "method": {"name": "r²SCAN with spin–orbit coupling", "program": "dft", "known_error": "In our tests on 11 semiconductors with no atom heavier than tellurium, r²SCAN's split-off energies were typically 5% under the measured ones (in Carrier and Wei, arXiv:cond-mat/0403409), while its gaps are usually too narrow, and its spin splittings have had only one test against measurement (Sakano et al., arXiv:1205.3005)."}, "notes": ["The bands, and so the gap, were made self-consistent with spin–orbit coupling, with no atom moved.", "The crystal has an inversion, which with time reversal keeps every level twofold, so no band's spins are split.", "Coordinates of k are in the reciprocal axes of the conventional cell.", "The remaining notes are on the crystal's structure and ground state.", "A measured crystal that otherwise matches it is reported with a distortion to a lower symmetry, which the calculated one lacks.", "Without spin–orbit coupling, the gap in r²SCAN+rVV10 of a compound of Pb, Bi or Po can be far wider than the real one, as it is in PbTe and Bi₂Te₃.", "With spin–orbit coupling a gap in r²SCAN+rVV10 is usually too narrow, so it needn't be nearer the real one than the gap without."], "caution": "The crystal's structure or ground state is in some doubt; see the notes after the results.", "values": {"r²SCAN_gap_without_the_coupling_eV": 2.03, "r²SCAN_gap_with_the_coupling_eV": 1.65, "valence_top_at": "Γ", "conduction_bottom_at": "zone-boundary point k = (0, 0.5, 1)", "valence_spin_splitting_meV": 0, "valence_spin_splitting_coefficient_α_eV_Å": 0, "conduction_spin_splitting_meV": 0, "conduction_spin_splitting_coefficient_α_eV_Å": 0}, "structure": {"cell": {"a": 11.753, "c": 29.937}, "sites": [["Bi", "12c", 0, 0, 0.1714], ["Bi", "18e", 0.1606, 0, 0.25], ["Ga", "18e", 0.5256, 0, 0.25], ["Cl", "36f", 0.0046, 0.4226, 0.1902], ["Cl", "36f", 0.0559, 0.2169, 0.4095]], "relaxed_in": "r²SCAN+rVV10", "starting_structure": "a measured one from the Crystallography Open Database"}, "ground_state": {"method": "r²SCAN+rVV10", "program": "dft", "energy_above_hull_meV_per_atom": 0, "magnetic_order": "none"}, "notes_on_the_results": {"notes": ["Without the coupling, neither edge is a threefold level that lies clear of the other bands, so no split-off energy is given.", "The remaining notes are on the crystal's structure and ground state.", "The crystal's relaxation began in space group R3c with 40 atoms in the primitive cell, and ended within 0.03 Å of the higher symmetry of space group R-3c.", "The ground state's band edges weren't searched for again with spin–orbit coupling, so its gap with that may be too wide."]}, "run_times": {"this_property": ["r²SCAN single point (40 atoms, 2×2×2 k-mesh): 26 s on 4 vCPUs (AMD EPYC).", "r²SCAN single point (40 atoms, 50 k-points): 22 s on 16 vCPUs (AMD EPYC).", "r²SCAN single point with band energies, 2 runs (40 atoms, 2×2×2 k-mesh): 22 s (bands at 14 k-points) and 27 s (bands at 16 k-points) on 16 vCPUs (AMD EPYC).", "r²SCAN+SOC single point with band energies (40 atoms, 2×2×2 k-mesh, with a search for the band edges over many further k-points): 41 s on 16 vCPUs (AMD EPYC).", "Together these used 32 vCPU-minutes."]}}